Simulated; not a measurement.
{"formula": "Rb6PbF12", "space_group": "R-3", "property": "plasma frequency and Fermi velocity", "method": {"name": "r²SCAN", "program": "The DFT code and BoltzTraP2 26.3.1", "known_error": "In our tests on 28 metals, its plasma frequencies missed the measured ones by 13% in the median and were mostly too high, most of all in the magnets Fe and FeSn, at 1.7 and 2.6 times the measured."}, "notes": ["BoltzTraP2 interpolated the bands from 222 irreducible k-points. The sums over the Fermi surface are at 300 K, without spin–orbit coupling. The plasma frequency is Drude's, unscreened. All electrons are taken to have one mean free path λ, which isn't calculated. Correlations that make electrons heavier are left out.", "These are the figures of the magnetic order that is given, and can change much with that order.", "The remaining notes are on the crystal's structure and ground state.", "r²SCAN can give a metal moments that are too large, or that the real one lacks, and can choose the wrong order."], "caution": "Some of these results are doubtful; see the notes after them.", "values": {"plasma_frequency_eV": 0.14, "rms_fermi_velocity_1e5_m_per_s": 0.13, "resistivity_times_mean_free_path_1e-16_ohm_m2": 319, "lowest_plasma_frequency_eV": 0.11, "highest_plasma_frequency_eV": 0.16, "resistivity_times_mean_free_path_along_best_axis_1e-16_ohm_m2": 278, "resistivity_times_mean_free_path_along_worst_axis_1e-16_ohm_m2": 451, "spin_polarisation_of_current_percent": -100}, "structure": {"cell": {"a": 11.662, "c": 10.882}, "sites": [["Rb", "18f", 0.0749, 0.2645, 0.6488], ["Pb", "3a", 0, 0, 0], ["F", "18f", 0.0441, 0.1666, 0.8956], ["F", "18f", 0.0737, 0.2551, 0.3917]], "relaxed_in": "r²SCAN", "starting_structure": "a calculated one from the Alexandria database"}, "ground_state": {"method": "r²SCAN", "program": "dft", "energy_above_hull_meV_per_atom": 66, "magnetic_order": "ferromagnetic", "kind_of_order_is_decided_in_this_method": false}, "notes_on_the_results": {"notes": ["The plasma frequency is 0.16 eV in the ab plane and 0.11 along c, with a root mean square of 0.14.", "The resistivity times λ is 278 × 10⁻¹⁶ Ω m² in the ab plane and 451 along c, with a harmonic mean of 319.", "The mean plasma frequency is 0.00 eV for the majority spin and 0.14 eV for the minority spin, which add in squares. In these sums the two spins have 0.00 and 1.14 states per eV and atom. With one relaxation time, the current's spin polarisation is 100%, in favour of the minority spin.", "A plasma frequency under 0.2 eV may be mostly the k-mesh's noise.", "The remaining notes are on the crystal's structure and ground state.", "The magnetic order is undecided, since the lowest states are too close to rank with confidence.", "The ground state's Fermi level lies less than 0.1 eV above a gap of about 1.1 eV, with 1 electron between them for every 19 atoms, and less than 0.1 eV below a gap of about 2.5 eV, with 2 holes between them for every 19 atoms. The crystal's carriers and moments are those of holes in its anions' p bands. A functional without exact exchange spreads such holes too far, and so can a hybrid on the same symmetric structure. A real crystal would probably trap them, on single anions or in bonds between two, and not be a magnetic metal."]}, "run_times": {"this_property": ["r²SCAN single point with band energies, 5 runs (19 atoms, 250 k-points, spin-polarised): from 50 s (bands at 32 k-points) to 1.9 min (bands at 320 k-points) on 16 vCPUs (Intel Xeon), summing to 7.0 min.", "BoltzTraP2, band interpolation and Boltzmann transport, 3 runs (19 atoms, 3 bands): from 1 s (32 irreducible k-points) to 4 s (222 irreducible k-points) on 4 vCPUs, summing to 6 s.", "Together these used 1.9 vCPU-hours."]}}